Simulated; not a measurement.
{"formula": "ZnGa2Se4", "space_group": "I-4", "property": "an insulator's band gap by Slater's half-occupation idea, a semilocal stand-in for GW", "method": {"name": "the DFT-1/2 method, starting from the crystal as relaxed in r²SCAN", "program": "VASP 6.6.1; Quantum ESPRESSO 7.5 for the free atoms' tabulated potentials", "run_in": "PBEsol-1/2", "in_general": "Ferreira, Marques and Teles's method (2008) adds to PBEsol the change in an atom's potential on losing half an electron, cut off to give the widest gap. It is self-consistent, without spin–orbit coupling. Against Tran and Blaha's measured gaps (2017), ours average 0.3 eV too wide for 32 semiconductors (at worst 1.0), and too narrow for five wide-gap oxides (0.5), seven wide-gap halides (1.0), and copper(I) oxide and halides (0.9). Quantum ESPRESSO's atomic code gives that change in the potential, and VASP the levels. Our own scripts trim the change, add it to the PAW data, choose the shells and radii, and find the band edges.", "caveats": ["Its base functional and its rule for d shells were kept here partly because the alternatives overshot measured gaps further, and this crystal may have been among those compared."]}, "structure": {"cell": {"a": 5.569, "c": 10.929}, "sites": [["Zn", "2a", 0, 0, 0], ["Ga", "2b", 0, 0, 0.5], ["Ga", "2c", 0, 0.5, 0.25], ["Se", "8g", 0.2362, 0.257, 0.6322]], "relaxed_in": "r²SCAN", "starting_structure": "a calculated one from the Materials Project"}, "values": {"band_gap_in_PBEsol-1/2_in_eV": 2.57, "excess_of_the_least_direct_gap_over_the_band_gap_in_PBEsol-1/2_in_eV": 0}, "notes_on_the_results": {"notes": ["Band gap in PBEsol-1/2, by VASP, on the structure that r²SCAN gave: 2.57 eV, direct, at Γ.", "In plain PBEsol, the valence top's projection on the atoms' orbitals is 86% Se p. Half an electron was taken from Se 4p.", "The radius was scanned on a coarser k-mesh, where plain PBEsol gives a gap of 1.41 eV. With Se 4p's potential cut off at 1.66, 1.94 and 2.27 Å, the gap is 2.37, 2.57 and 2.35 eV, so 1.93 Å was taken, at the peak of a curve through those.", "With the correction, the projection is 86% Se p at the valence top, and 36% Ga s, 27% Se s, 23% Se p and 12% Zn s at the conduction bottom.", "Band gap in r²SCAN itself, by our DFT code in the ground state: 2.04 eV, direct, at Γ."]}, "run_times": {"this_calculation": ["VASP, PBEsol-1/2 ground state and band-edge search, with the coarser runs that choose the correction (7 atoms, 4×4×4 k-mesh): 60 s on 16 vCPUs (Intel Xeon)."]}}